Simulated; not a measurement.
{"material": "amorphous Ge₈₇Si₁₃ oxide", "nominal_atomic_percent": {"Ge": 29.0, "O": 66.67, "Si": 4.33}, "how_its_cells_were_made": "The learned potential PET-MAD-S 1.6 cooled 6 melts of about 100 atoms (starting temperature 3500 to 3900 K) at 77 to 85 K/ps, with its pressure corrected to DFT's, to 45% of their starting temperature, and then to 300 K in a few ps. VASP, in r²SCAN+rVV10 without spin, then relaxed each glass's atoms and volume at 0 K. Springs kept the hot anions from pairing. So fast a quench leaves more disorder than a real glass has, and the composition may really crystallise or unmix.", "cell": "Number 4 of 6. One cell's values scatter about the glass's.", "atoms_in_the_cell": {"Ge": 29, "O": 66, "Si": 4}, "structure": {"method": "A learned potential's quench, last relaxed in r²SCAN+rVV10 by our DFT code.", "cubic_cell_side_angstrom": 11.608, "positions_angstrom": {"Ge": [[3.87, 8.86, 4.44], [3.25, 2.31, 1.02], [9.87, 8.52, 2.87], [4.18, 1.24, 9.68], [8.22, 11.21, 9.11], [2.74, 5.05, 8.08], [3.43, 10.36, 11.25], [10.3, 10.97, 0.9], [5.99, 10.23, 7.26], [11.15, 4.13, 3.36], [0.62, 7.3, 8.25], [10.7, 11.07, 7.26], [7.87, 7.7, 7.04], [4.46, 8.17, 1.5], [6.54, 5.09, 6.78], [8.31, 3.76, 1.49], [5.09, 3.97, 9.58], [0.84, 5.06, 0.66], [6.89, 4.85, 3.87], [9.36, 4.24, 5.68], [9.57, 6.38, 0.49], [11.47, 1.98, 5.67], [2.94, 2.27, 6.68], [4.5, 0.14, 4.9], [10.55, 8.05, 5.78], [6.81, 8.26, 3.41], [0.48, 1.84, 0.39], [3.48, 7.98, 7.34], [3.85, 5.37, 0.38]], "O": [[9.92, 3.74, 2.17], [0.34, 10.95, 8.49], [4.61, 1.82, 1.95], [6.37, 6.82, 6.92], [1.18, 5.65, 8.59], [10.83, 0.99, 1.26], [6.22, 0.17, 0.77], [8.14, 0.67, 10.46], [3.93, 8.69, 11.52], [3.35, 8.54, 2.81], [8.96, 7.31, 5.72], [0.15, 2.62, 4.06], [6.55, 11.16, 8.63], [9.05, 7.68, 11.08], [0.05, 7.02, 6.62], [7.98, 2.18, 0.9], [1.74, 1.69, 1.6], [4.63, 9.22, 7.71], [0.41, 3.52, 11.55], [5.55, 2.32, 9.96], [5.63, 8.78, 4.62], [10.34, 9.43, 6.82], [10.61, 5.09, 4.74], [7.44, 9.37, 6.82], [8.82, 9.63, 9.47], [3.34, 4.02, 9.37], [11.06, 0.28, 5.75], [5.71, 11.5, 6.12], [11.06, 7.98, 9.34], [0.57, 1.11, 10.41], [9.31, 0.28, 7.93], [8.59, 11.12, 1.15], [8.66, 7.24, 8.51], [5.36, 11.49, 3.38], [8.3, 4.87, 6.91], [3.0, 4.03, 6.67], [0.77, 4.96, 2.43], [6.77, 4.16, 2.28], [1.78, 10.36, 10.74], [6.09, 8.7, 1.87], [11.22, 6.12, 0.03], [8.25, 3.85, 4.37], [11.04, 8.33, 4.16], [2.22, 5.92, 11.56], [3.63, 1.37, 8.03], [1.99, 8.4, 8.18], [3.32, 10.45, 4.95], [5.22, 5.09, 10.91], [5.91, 4.18, 8.08], [10.15, 2.88, 6.41], [3.7, 1.67, 5.21], [3.12, 1.77, 10.97], [9.54, 6.96, 2.15], [4.57, 6.44, 1.52], [8.5, 5.02, 0.28], [5.81, 4.61, 5.25], [3.18, 7.78, 5.62], [3.88, 6.38, 7.93], [4.36, 11.14, 10.01], [3.78, 11.03, 1.24], [3.3, 4.01, 1.29], [7.09, 6.57, 3.67], [10.82, 10.54, 10.9], [10.78, 9.63, 1.89], [1.23, 1.98, 6.75], [8.33, 9.12, 3.49]], "Si": [[7.72, 0.67, 0.41], [5.04, 0.27, 1.84], [0.5, 11.13, 10.09], [9.45, 8.16, 9.59]]}}, "density": {"method": "The volume that VASP's r²SCAN+rVV10 gave after the learned potential's quench.", "known_error": "It was 4% from the measured density (root mean square) in 45 oxide glasses and dense films.", "g_per_cm3": 3.48}, "thermal_conductivity": {"method": "Calculated by the harmonic theory of Allen and Feldman, in r²SCAN+rVV10 without spin, by our plane-wave PAW DFT code. That relaxed the cell's atoms again at its volume, to 0.003 eV/Å, and found its force constants by perturbation theory, at 500 eV and Γ. They were interpolated to 4×4×4 wavevectors, with the long-ranged forces of the Born charges. A mode's diffusivity sums its couplings to the others by the heat flux, and we gave that sum's delta function a Gaussian's standard deviation of 1.1 meV, which is four spacings of the lower half of the modes. The modes have Bose–Einstein statistics, and the structure is frozen at every temperature. Anharmonicity, the long free paths of sound waves, any electrons' heat and a film's interfaces are left out.", "known_error": "It usually reads low, and it failed its check on films. For about 55 bulk oxide glasses at room temperature, it gave a median 0.8 of the measured value, and 0.65 to 1.1 for eight in ten. About a quarter of those were measured as diffusivities, which we multiplied by our own heat capacities. For 19 oxide and nitride films the median was 0.8 too, but that range was 0.5 to 1.6, and it predicted the changes between one laboratory's films no better than assuming none. In–Zn and In–Ga–Zn oxides read 0.45 to 0.75, and no oxide of Hf or Zr could be checked. Other temperatures are nearly unchecked, and the cold values can be much lower still, as Si₃N₄'s was at 100 K.", "at_300_k_w_per_m_k": 0.564, "along_x_y_and_z_at_300_k_w_per_m_k": [0.559, 0.546, 0.587], "by_temperature_w_per_m_k": {"100 K": 0.358, "150 K": 0.448, "200 K": 0.501, "250 K": 0.537, "300 K": 0.564, "400 K": 0.601, "500 K": 0.623, "600 K": 0.638}}, "dielectric_response": {"method": "Perturbation theory in r²SCAN+rVV10 by our DFT code, on a shifted 2×2×2 mesh, with the ions' part from the harmonic modes at Γ. One soft mode can dominate that part in a cell.", "known_error": "These weren't themselves checked against measurements. In 356 oxide cells both constants were a median 2% above those of a method in VASP, whose static constant erred by about 25% against measured oxides. That one was 1.6 to 1.8 times too high for five of nine films with much La or Zr, and only 0.4 to 0.6 of the four highest measured constants, those of Nb₂O₅, SrTa₂O₆, LaLuO₃ and a bismuth borate.", "electronic_dielectric_constant": 2.55, "static_dielectric_constant": 5.27, "mean_born_charges_e": {"Ge": 3.24, "O": -1.63, "Si": 3.42}}, "run_times": ["r²SCAN+rVV10 relaxation, perturbation theory with a field and Allen–Feldman sums in our DFT code (99 atoms): 971 s on 16 vCPUs (AMD EPYC)."]}